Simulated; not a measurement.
{"molecule": "Pt(vtms)(CO)2", "what": "How dicarbonyl(vinyltrimethylsilane)platinum ionises, takes up an electron and breaks into ions, in the gas", "formula": "C7H12O2PtSi", "ligands": {"vtms": "vinyltrimethylsilane", "CO": "carbonyl"}, "about": "Each species is calculated as one molecule in vacuum, in its lowest form found. Molecules are chosen to fill series, and some have never been made.", "series": ["The ions of Pt(CO)2L (L neutral), in the gas", "Ions by the loss of L from Pt(CO)2L (L neutral), in the gas", "Ions by the loss of CO from Pt(CO)2L (L neutral), in the gas"], "method": {"program": "PySCF 2.15.1, with density fitting. Our own code converges most of its orbitals, by direct minimisation, moves the atoms, and does some of its sums in a faster order.", "structures": "Relaxed in ωB97X-D3(BJ) and def2-TZVP (def2-SVP on C and H past 12 atoms), with core potentials beyond Kr, and with diffuse s and p functions for an anion. Differences of its forces gave the harmonic vibrations. Hirshfeld's charges and spins rest on spherical, spin-restricted Hartree–Fock atoms in their ground configurations, with fractional fillings.", "search": "A neutral's shapes, conformers and spins were searched with the learned potential OrbMol-v2, and then with DFT. Each ion was relaxed in its likely spins, first in def2-SVP, from the neutral's structure, from forms that the potential proposed and, with up to 8 atoms, from stretched and bent ones. It's the lowest form that any start reached, even if its bonds changed. Other isomers weren't searched for, and may lie lower.", "energies": "Differences of single points on those structures, with all electrons and scalar relativity (X2C), in x2c-TZVPPall with diffuse s, p and d functions (on H, x2c-TZVPall with a diffuse s). Each electronic state is the lowest found in ωB97X-D3(BJ), and the other methods start from it. Open shells are unrestricted, and so is a singlet where that was found to lower it. The main method is ωB97M-V, whose VV10 term is added after convergence, and B2GP-PLYP is a double hybrid. Each species has the spin that is lowest in ωB97M-V, unless all three other functionals put another lower. PBE0, and r²SCAN more so, tend to spread a hole or an extra electron too widely, which makes such ions too stable. An anion counts only if it holds its electron, in ωB97M-V and at its own structure, since the energy of one that doesn't depends on the basis.", "shared_terms": "Every method's value includes the same spin–orbit shift, from two-component X2C with Boettger's screening, in a split-valence basis, with 30% exact and 70% non-collinear Slater exchange, whose spin part is scaled where a transition metal's spin would otherwise change. In tests that scaling itself lowered a state by up to 0.14 eV (2% of an ionisation energy), and which states had it isn't recorded. The shift can also miss much of a degenerate level's lowering, which matters most in small radicals of heavy metals. Adiabatic values and thresholds are for 0 K, with the same unscaled zero-point energies. Vertical ones have none. An affinity is positive where the anion lies below the neutral.", "neutrals_whose_search_was_refined_in_PBE0-D3(BJ)_in_dft": ["Pt(vtms)(CO)2", "Pt(CO)2", "SiMe3(vinyl)", "CO"]}, "checks_against_measurements": ["On 24 measured vertical ionisation energies of transition metals' compounds (d⁰ and d¹⁰ halides and oxides, metallocenes and two carbonyls), ωB97M-V is off by a mean of 0.22 eV (2.3%), which passes the limit of 5% that was set beforehand, as do its trends. It had no case like this one, so this counts as unchecked.", "On 23 measured adiabatic ionisation energies of transition metals' compounds (small oxides, carbonyls, Cp compounds and three monofluorides), ωB97M-V is off by a mean of 0.22 eV (2.9%), which passes the limit of 5% that was set beforehand, as do its trends. It had no case like this one, so this counts as unchecked.", "On 36 measured adiabatic electron affinities of transition metals' compounds (mostly oxides and carbonyls, with only two halides), ωB97M-V is off by a mean of 0.20 eV (9.8%), which passes the limit of 12% that was set beforehand, as do its trends. It had no case like this one, so this counts as unchecked.", "On 14 measured vertical detachment energies (two thirds of them of metal halides' closed-shell anions), ωB97M-V is off by a mean of 0.13 eV (2.7%), but that is too few to judge. It gave no value for 1 more. Its mean signed error is -2.0%, and its largest is 0.22 eV. Its differences between related molecules are 17% off, and 5 of the 5 that are clearly not zero have the right sign. The other methods' mean errors are PBE0-D3(BJ) 11.1% on 14, r²SCAN-D4 15.0% on 14, B2GP-PLYP-D3(BJ) 5.4% on 14, CCSD(T) 1.2% on 14.", "On 16 measured thresholds of dissociative ionisation (of halomethanes, three hydrides and three carbonyls), ωB97M-V is off by a mean of 0.25 eV (2.1%), which passes the limit of 3% that was set beforehand, as do its trends. It had no case like this one, so this counts as unchecked.", "Vertical affinities and the other thresholds have no check of their own."], "check_of_the_search": "120 of these molecules, of up to 25 atoms, were drawn at random and calculated again from other starts, with twice the search. Of 63 main-group ones, 59 kept their ionisation energies and adiabatic affinity within 0.05 eV (about 0.5% of an ionisation energy), and in 1 a value changed by over 0.2 eV or only one search found the ion. Of 57 with a transition metal, 54 kept their ionisation energies and adiabatic affinity within 0.05 eV (about 0.5% of an ionisation energy), and in none a value changed by over 0.2 eV or only one search found the ion.", "check_in_a_second_code": "Psi4 1.11 repeated ωB97M-V's single points for 56 small molecules drawn at random, from its own first guess and with no search for the electronic state. Of 99 adiabatic ionisation energies and affinities, 88 agree within 0.02 eV (about 0.2% of an ionisation energy, or 1% of an affinity), and 9 differ by over 0.1 eV. In 8 of those Psi4's total energies are the higher, as they would be if it stopped in a higher state. The median difference is 0.3 meV. ", "doubts": ["Some of these results are doubtful; see the notes after them."], "ionisation": {"vertical_ionisation_energy": {"eV": {"ωB97M-V": 8.77, "PBE0-D3(BJ)": 8.7, "r²SCAN-D4": 8.63, "B2GP-PLYP-D3(BJ)": 8.98}, "agreement": "They agree on its sign, and span 0.35 eV (4% of ωB97M-V's).", "of_which_eV": {"spin–orbit": -0.04}}, "adiabatic_ionisation_energy": {"eV": {"ωB97M-V": 7.99, "PBE0-D3(BJ)": 8.06, "r²SCAN-D4": 8.1, "B2GP-PLYP-D3(BJ)": 8.24}, "agreement": "They agree on its sign, and span 0.25 eV (3% of ωB97M-V's).", "of_which_eV": {"zero-point": -0.01, "spin–orbit": -0.01}}, "the_ion's_relaxation_from_the_neutral's_structure_in_ωB97M-V_eV": -0.81, "the_orbital_that_is_emptied_in_ωB97M-V": {"percent_on": {"C 2p": 41, "Pt 5d": 37, "C 2s": 11, "beyond the free atoms' filled and partly filled shells": 4}, "rms_radius_Å": 2.0, "without_that_electron_it_is_a": "doublet"}}, "attachment": {"vertical_electron_affinity": {"eV": {"ωB97M-V": 0.28, "PBE0-D3(BJ)": 0.45, "r²SCAN-D4": 0.52, "B2GP-PLYP-D3(BJ)": 0.31}, "agreement": "They agree on its sign, and span 0.24 eV (86% of ωB97M-V's).", "of_which_eV": {"spin–orbit": 0.01}}, "adiabatic_electron_affinity": {"eV": {"ωB97M-V": 0.46, "PBE0-D3(BJ)": 0.66, "r²SCAN-D4": 0.78, "B2GP-PLYP-D3(BJ)": 0.53}, "agreement": "They agree on its sign, and span 0.32 eV (70% of ωB97M-V's).", "of_which_eV": {"zero-point": 0.07, "spin–orbit": 0.02}}, "anion's_vertical_detachment_energy": {"eV": {"ωB97M-V": 0.65, "PBE0-D3(BJ)": 0.81, "r²SCAN-D4": 0.88, "B2GP-PLYP-D3(BJ)": 0.66}, "agreement": "They agree on its sign, and span 0.23 eV (35% of ωB97M-V's).", "of_which_eV": {"spin–orbit": 0.01}}, "the_ion's_relaxation_from_the_neutral's_structure_in_ωB97M-V_eV": -0.1, "the_extra_electron's_orbital_in_the_relaxed_anion_in_ωB97M-V": {"percent_on": {"C 2p": 57, "O 2p": 18, "Pt 5d": 5, "beyond the free atoms' filled and partly filled shells": 15}, "rms_radius_Å": 2.4, "without_that_electron_it_is_a": "singlet"}}, "breaking": {"a_threshold_is": "The least energy that an electron has to bring, for two parts at rest in their lowest forms. An ion can appear later than that, since no barrier or rate of breaking is calculated, and attachment happens only at the molecule's resonances, which aren't calculated either. A negative threshold means that the step gives out energy. To break a bond into neutrals or an ion pair, an electron usually has to excite the molecule first, which can take several eV more than the energy given. Only the breaks that are listed were calculated, and another, such as one within a ligand or the loss of H2 or HX, may need less.", "breaks": [{"parts": [{"species": "Pt(CO)2", "name": "dicarbonylplatinum", "spins": {"Pt(CO)2": "singlet", "Pt(CO)2⁺": "doublet", "Pt(CO)2⁻": "doublet"}, "in_ωB97M-V_eV": {"adiabatic ionisation energy": 8.71, "adiabatic electron affinity": 0.83}}, {"species": "SiMe3(vinyl)", "name": "vinyltrimethylsilane", "spins": {"SiMe3(vinyl)": "singlet", "SiMe3(vinyl)⁺": "doublet"}, "in_ωB97M-V_eV": {"adiabatic ionisation energy": 9.09}, "notes": ["No form of SiMe3(vinyl)⁻ was found that holds its electron and lies less than 1 eV above SiMe3(vinyl), in ωB97X-D3(BJ) and without zero-point energy."]}], "thresholds": [{"bond dissociation energy at 0 K": "Pt(vtms)(CO)2 → Pt(CO)2 + SiMe3(vinyl)", "eV": {"ωB97M-V": 1.3, "PBE0-D3(BJ)": 1.4, "r²SCAN-D4": 1.43, "B2GP-PLYP-D3(BJ)": 1.4}, "agreement": "They agree on its sign, and span 0.13 eV (10% of ωB97M-V's).", "of_which_eV": {"zero-point": -0.07, "spin–orbit": 0.13}}, {"dissociative ionisation": "e⁻ + Pt(vtms)(CO)2 → Pt(CO)2⁺ + SiMe3(vinyl) + 2 e⁻", "eV": {"ωB97M-V": 10.01, "PBE0-D3(BJ)": 10.4, "r²SCAN-D4": 10.73, "B2GP-PLYP-D3(BJ)": 10.57}, "agreement": "They agree on its sign, and span 0.72 eV (7% of ωB97M-V's).", "of_which_eV": {"zero-point": -0.04, "spin–orbit": 0.06}, "dissociation_energy_of_Pt(vtms)(CO)2⁺_into_these_in_ωB97M-V_eV": 2.02}, {"dissociative ionisation": "e⁻ + Pt(vtms)(CO)2 → Pt(CO)2 + SiMe3(vinyl)⁺ + 2 e⁻", "eV": {"ωB97M-V": 10.39, "PBE0-D3(BJ)": 10.3, "r²SCAN-D4": 10.2, "B2GP-PLYP-D3(BJ)": 10.55}, "agreement": "They agree on its sign, and span 0.35 eV (3% of ωB97M-V's).", "of_which_eV": {"zero-point": -0.14, "spin–orbit": 0.13}, "dissociation_energy_of_Pt(vtms)(CO)2⁺_into_these_in_ωB97M-V_eV": 2.4}, {"dissociative attachment": "e⁻ + Pt(vtms)(CO)2 → Pt(CO)2⁻ + SiMe3(vinyl)", "eV": {"ωB97M-V": 0.48, "PBE0-D3(BJ)": 0.34, "r²SCAN-D4": 0.24, "B2GP-PLYP-D3(BJ)": 0.52}, "agreement": "They agree on its sign, and span 0.28 eV (58% of ωB97M-V's).", "of_which_eV": {"zero-point": -0.08, "spin–orbit": 0.06}, "dissociation_energy_of_Pt(vtms)(CO)2⁻_into_these_in_ωB97M-V_eV": 0.93}, {"ion pair": "e⁻ + Pt(vtms)(CO)2 → Pt(CO)2⁻ + SiMe3(vinyl)⁺ + e⁻", "eV": {"ωB97M-V": 9.56, "PBE0-D3(BJ)": 9.24, "r²SCAN-D4": 9.01, "B2GP-PLYP-D3(BJ)": 9.67}, "agreement": "They agree on its sign, and span 0.66 eV (7% of ωB97M-V's).", "of_which_eV": {"zero-point": -0.16, "spin–orbit": 0.06}}]}, {"parts": [{"species": "Pt(vtms)(CO)", "name": "carbonyl(vinyltrimethylsilane)platinum", "spins": {"Pt(vtms)(CO)": "singlet", "Pt(vtms)(CO)⁺": "doublet", "Pt(vtms)(CO)⁻": "doublet"}, "in_ωB97M-V_eV": {"adiabatic ionisation energy": 7.79, "adiabatic electron affinity": 0.89}}, {"species": "CO", "name": "carbon monoxide", "spins": {"CO": "singlet", "CO⁺": "doublet"}, "in_ωB97M-V_eV": {"adiabatic ionisation energy": 14.21}, "notes": ["No form of CO⁻ was found that holds its electron and lies less than 1 eV above CO, in ωB97X-D3(BJ) and without zero-point energy."]}], "thresholds": [{"bond dissociation energy at 0 K": "Pt(vtms)(CO)2 → Pt(vtms)(CO) + CO", "eV": {"ωB97M-V": 1.31, "PBE0-D3(BJ)": 1.5, "r²SCAN-D4": 1.57, "B2GP-PLYP-D3(BJ)": 1.38}, "agreement": "They agree on its sign, and span 0.26 eV (20% of ωB97M-V's).", "of_which_eV": {"zero-point": -0.09, "spin–orbit": 0.07}}, {"dissociative ionisation": "e⁻ + Pt(vtms)(CO)2 → Pt(vtms)(CO)⁺ + CO + 2 e⁻", "eV": {"ωB97M-V": 9.1, "PBE0-D3(BJ)": 9.44, "r²SCAN-D4": 9.63, "B2GP-PLYP-D3(BJ)": 9.57}, "agreement": "They agree on its sign, and span 0.53 eV (6% of ωB97M-V's).", "of_which_eV": {"zero-point": -0.1, "spin–orbit": -0.04}, "dissociation_energy_of_Pt(vtms)(CO)2⁺_into_these_in_ωB97M-V_eV": 1.11}, {"dissociative ionisation": "e⁻ + Pt(vtms)(CO)2 → Pt(vtms)(CO) + CO⁺ + 2 e⁻", "eV": {"ωB97M-V": 15.52, "PBE0-D3(BJ)": 15.48, "r²SCAN-D4": 15.41, "B2GP-PLYP-D3(BJ)": 15.41}, "agreement": "They agree on its sign, and span 0.11 eV (1% of ωB97M-V's).", "of_which_eV": {"zero-point": -0.08, "spin–orbit": 0.07}, "dissociation_energy_of_Pt(vtms)(CO)2⁺_into_these_in_ωB97M-V_eV": 7.54}, {"dissociative attachment": "e⁻ + Pt(vtms)(CO)2 → Pt(vtms)(CO)⁻ + CO", "eV": {"ωB97M-V": 0.42, "PBE0-D3(BJ)": 0.5, "r²SCAN-D4": 0.49, "B2GP-PLYP-D3(BJ)": 0.5}, "agreement": "They agree on its sign, and span 0.08 eV (19% of ωB97M-V's).", "of_which_eV": {"zero-point": -0.16, "spin–orbit": 0.05}, "dissociation_energy_of_Pt(vtms)(CO)2⁻_into_these_in_ωB97M-V_eV": 0.88}, {"ion pair": "e⁻ + Pt(vtms)(CO)2 → Pt(vtms)(CO)⁻ + CO⁺ + e⁻", "eV": {"ωB97M-V": 14.63, "PBE0-D3(BJ)": 14.48, "r²SCAN-D4": 14.33, "B2GP-PLYP-D3(BJ)": 14.53}, "agreement": "They agree on its sign, and span 0.30 eV (2% of ωB97M-V's).", "of_which_eV": {"zero-point": -0.16, "spin–orbit": 0.05}}]}], "notes": ["In ωB97M-V the lowest dissociative ionisation here is e⁻ + Pt(vtms)(CO)2 → Pt(vtms)(CO)⁺ + CO + 2 e⁻, at 9.10 eV. It's the lowest in the other methods too.", "In ωB97M-V the lowest dissociative attachment here is e⁻ + Pt(vtms)(CO)2 → Pt(vtms)(CO)⁻ + CO, at 0.42 eV. Another is lower in PBE0-D3(BJ) and r²SCAN-D4."]}, "structures": [{"species": "Pt(vtms)(CO)2", "spin": "singlet", "in_ωB97X-D3(BJ)": {"parts": [{"part": "Pt", "count": 1, "Hirshfeld_charge_e": 0.21}, {"part": "vtms", "count": 1, "distances_Å": {"Pt–C": [2.125, 2.128]}, "Hirshfeld_charge_e": -0.18}, {"part": "CO", "count": 2, "distances_Å": {"Pt–C": 1.936}, "Hirshfeld_charge_e": -0.02}], "angles_degrees": {"C–Pt–C": [109], "C–Pt–vtms": [125, 127]}, "zero_point_energy_eV": 4.69, "atoms_Å": "Pt 0.000 0.000 0.000; C 1.244 -0.619 -1.608; C 1.880 -0.930 -0.363; Si 1.922 -2.661 0.331; C 0.297 -3.526 -0.017; C 2.235 -2.593 2.176; C 3.316 -3.614 -0.487; H 0.771 -1.417 -2.193; H 1.600 0.222 -2.214; H 2.691 -0.262 -0.042; H 0.069 -3.541 -1.095; H -0.538 -3.023 0.495; H 0.333 -4.571 0.330; H 2.385 -3.607 2.580; H 3.142 -2.008 2.401; H 1.395 -2.136 2.721; H 3.375 -4.646 -0.105; H 3.170 -3.663 -1.578; H 4.289 -3.129 -0.301; C -1.562 0.769 -0.847; O -2.469 1.232 -1.355; C -0.192 0.157 1.920; O -0.306 0.260 3.049"}}, {"species": "Pt(vtms)(CO)2⁺", "spin": "doublet", "⟨S²⟩_in_ωB97M-V": 0.76, "starts_relaxed": {"by the learned potential": 26, "by DFT": 3}, "in_ωB97X-D3(BJ)": {"parts": [{"part": "Pt", "count": 1, "Hirshfeld_charge_e": 0.39, "Hirshfeld_spin": 0.57}, {"part": "vtms", "count": 1, "distances_Å": {"Pt–C": [2.21, 2.233]}, "Hirshfeld_charge_e": 0.28, "Hirshfeld_spin": 0.25}, {"part": "CO", "count": 1, "distances_Å": {"Pt–C": 1.955}, "Hirshfeld_charge_e": 0.17, "Hirshfeld_spin": 0.09}, {"part": "CO", "count": 1, "distances_Å": {"Pt–C": 1.974}, "Hirshfeld_charge_e": 0.16, "Hirshfeld_spin": 0.09}], "angles_degrees": {"C–Pt–C": [98], "C–Pt–vtms": [107, 154]}, "zero_point_energy_eV": 4.677, "atoms_Å": "Pt 0.000 0.000 0.000; C 1.157 -0.060 -1.909; C 2.008 -0.362 -0.849; Si 2.336 -2.133 -0.190; C 0.918 -3.222 -0.720; C 2.499 -2.050 1.666; C 3.942 -2.625 -0.993; H 0.652 -0.857 -2.469; H 1.202 0.915 -2.408; H 2.668 0.445 -0.501; H 0.791 -3.240 -1.813; H -0.045 -2.932 -0.266; H 1.122 -4.258 -0.402; H 2.889 -3.011 2.038; H 3.210 -1.266 1.973; H 1.544 -1.871 2.183; H 4.216 -3.640 -0.663; H 3.861 -2.633 -2.090; H 4.761 -1.946 -0.709; C -1.417 1.007 -0.894; O -2.211 1.609 -1.418; C -0.837 -0.154 1.781; O -1.351 -0.220 2.780"}}, {"species": "Pt(vtms)(CO)2⁻", "spin": "doublet", "⟨S²⟩_in_ωB97M-V": 0.76, "starts_relaxed": {"by the learned potential": 26, "by DFT": 3}, "in_ωB97X-D3(BJ)": {"parts": [{"part": "Pt", "count": 1, "Hirshfeld_charge_e": 0.11, "Hirshfeld_spin": 0.2}, {"part": "vtms", "count": 1, "distances_Å": {"Pt–C": [2.123, 2.134]}, "Hirshfeld_charge_e": -0.5, "Hirshfeld_spin": 0.14}, {"part": "CO", "count": 2, "distances_Å": {"Pt–C": 1.906}, "Hirshfeld_charge_e": -0.3, "Hirshfeld_spin": 0.32}], "angles_degrees": {"C–Pt–C": [112], "C–Pt–vtms": [124, 125]}, "zero_point_energy_eV": 4.624, "atoms_Å": "Pt 0.000 0.000 0.000; C -1.551 -0.509 -1.357; C -0.417 -1.382 -1.571; Si -0.365 -3.105 -0.923; C -0.968 -4.325 -2.247; C -1.481 -3.337 0.570; C 1.386 -3.632 -0.487; H -2.446 -0.904 -0.860; H -1.777 0.262 -2.104; H 0.199 -1.181 -2.458; H -0.337 -4.263 -3.150; H -2.003 -4.088 -2.547; H -0.945 -5.368 -1.887; H -1.442 -4.382 0.922; H -1.164 -2.668 1.384; H -2.528 -3.098 0.324; H 1.432 -4.712 -0.263; H 2.073 -3.426 -1.324; H 1.751 -3.072 0.387; C -0.836 1.190 1.232; O -1.359 1.956 1.940; C 1.878 -0.160 0.331; O 3.008 -0.339 0.571"}}], "notes_on_the_results": {"doubts": ["ωB97M-V lies 0.40 eV outside the other functionals' range for e⁻ + Pt(vtms)(CO)2 → Pt(CO)2⁺ + SiMe3(vinyl) + 2 e⁻ (and over 0.3 eV for 1 more threshold), so the main value is unsure. In smaller compounds of transition metals where it did so, CCSD(T) usually lay towards the others."]}, "run_times": ["ωB97X-D3(BJ) relaxations of a neutral species, with its vibrations, and its single points in four functionals and with spin–orbit coupling, and its ions at that structure, its Hartree–Fock orbitals and its dipole in small fields, in PySCF, 2 runs (21 to 23 atoms): 999 to 1,997 s each on 16 vCPUs (AMD EPYC).", "search over the ions' shapes, conformers and spins, with the learned potential OrbMol-v2, 4 runs (5 to 23 atoms): 21 to 129 s each on 4 vCPUs (AMD EPYC).", "ωB97X-D3(BJ) relaxations of a cation, with its vibrations, and its single points in four functionals and with spin–orbit coupling, in PySCF, 2 runs (21 to 23 atoms): 1,247 to 1,747 s each on 16 vCPUs (AMD EPYC, Intel Xeon).", "ωB97X-D3(BJ) relaxations of an anion, with its vibrations, and its single points in four functionals and with spin–orbit coupling, in PySCF, 2 runs (21 to 23 atoms): 1,513 to 2,344 s each on 16 vCPUs (AMD EPYC).", "ωB97X-D3(BJ) relaxations of a neutral species, with its vibrations, and its single points in four functionals and with spin–orbit coupling, and its ions at that structure, its Hartree–Fock orbitals and its dipole in small fields, in PySCF, 2 runs (2 to 5 atoms): 21 to 701 s each on 4 vCPUs (AMD EPYC).", "ωB97X-D3(BJ) relaxations of a cation, with its vibrations, and its single points in four functionals and with spin–orbit coupling, in PySCF, 2 runs (2 to 5 atoms): 26 to 371 s each on 4 vCPUs (AMD EPYC, Intel Xeon).", "ωB97X-D3(BJ) relaxations of an anion, with its vibrations, and its single points in four functionals and with spin–orbit coupling, in PySCF (5 atoms): 632 s on 4 vCPUs (Intel Xeon).", "ωB97X-D3(BJ) relaxations of a neutral species, with its vibrations, and its single points in four functionals and with spin–orbit coupling, and its ions at that structure, its Hartree–Fock orbitals and its dipole in small fields, in PySCF (18 atoms): 507 s on 8 vCPUs (AMD EPYC).", "ωB97X-D3(BJ) relaxations of a cation, with its vibrations, and its single points in four functionals and with spin–orbit coupling, in PySCF (18 atoms): 427 s on 8 vCPUs (Intel Xeon).", "ωB97X-D3(BJ) relaxations of an anion, in PySCF (18 atoms): 244 s on 8 vCPUs (AMD EPYC).", "search over shapes, conformers and spins, with the learned potential OrbMol-v2 (21 atoms): 53 s on 4 vCPUs (AMD EPYC).", "ωB97X-D3(BJ) relaxations of an anion, in PySCF (2 atoms): 14 s on 4 vCPUs (AMD EPYC)."]}